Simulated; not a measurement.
{"formula": "CrSi", "space_group": "P2_13", "property": "surface energy and work function", "of": {"face": "(1 1 0)", "terminations": ["Si, with CrSi at 0.70 Å beneath it as cut", "Si, with CrSi at 0.63 Å beneath it as cut"]}, "method": {"name": "r²SCAN on a slab", "program": "dft"}, "notes": ["The cut breaks 33.0 Cr–Si (2.33 to 2.60 Å) and 13.2 Cr–Cr (2.80 to 2.87 Å) bonds per nm², for the two new faces together.", "The slab's two sides differ, so its energy and stress are their means, and any pair of numbers is in the order of the terminations.", "The slab is bare and stoichiometric. A learned potential (PET-OMat) chose its cut and starting positions, from which r²SCAN relaxed it, with its middle held.", "The remaining notes are on the crystal's structure and ground state.", "r²SCAN puts the magnetic metals Cr, Fe and Co too low in energy beside many of their compounds, so one that has been made can seem unstable, most of all where that element is among its competing phases.", "r²SCAN can give a metal moments that are too large, or that the real one lacks, and can choose the wrong order."], "caution": "Some of these results are doubtful; see the notes after them.", "values": {"mean_surface_energy_J_per_m2": null, "work_function_eV": null}, "structure": {"cell": {"a": 4.621}, "sites": [["Cr", "4a", 0.1114, 0.1114, 0.1114], ["Si", "4a", 0.4039, 0.4039, 0.4039]], "relaxed_in": "r²SCAN", "starting_structure": "a measured one from the Crystallography Open Database", "slab": {"atoms": 32, "thickness_A": 13.0, "surface_cell": {"a": 4.62, "b": 6.56, "gamma": 89.4}}}, "ground_state": {"method": "r²SCAN", "program": "dft", "energy_above_hull_meV_per_atom": 70, "magnetic_order": "ferrimagnetic", "kind_of_order_is_decided_in_this_method": false}, "notes_on_the_results": {"notes": ["The slab, or the cell that it's set against, may not have kept the crystal's state of spins and orbitals. So its figures are unreliable, and none is given as a value.", "The remaining notes are on the crystal's structure and ground state.", "The magnetic order is undecided, since the lowest states are too close to rank with confidence.", "In its magnetic order, a distortion strains the crystal by up to 0.7% and shifts atoms by up to 0.05 Å, which is averaged out in the structure that is given."], "on_the_method": {"known_error": "None applies, since it gives no value."}}, "run_times": {"this_property": ["The learned potential PET-OMat, first guess at the structure, which DFT may not use (8 atoms): 9 s on 4 vCPUs (Intel Xeon).", "The learned potential PET-OMat, screening and relaxations of candidate slabs, 3 runs (at most 96 atoms): from 58 s (1 face) to 3.1 min (8 faces) on 16 vCPUs (AMD EPYC), summing to 6.5 min.", "r²SCAN relaxation in a fixed cell, 6 runs (spin-polarised, cell with vacuum): from 9.5 min (24 atoms, 64 k-points, 7 steps) to 2.2 h (64 atoms, 24 k-points, 16 steps) on 16 vCPUs, summing to 5.7 h.", "r²SCAN single point, 11 runs (spin-polarised): from 3.9 min (8 atoms, 2,160 k-points) to 72 min (64 atoms, 49 k-points, cell with vacuum) on 16 vCPUs, summing to 3.4 h.", "Together these used 149 vCPU-hours.", "These runs were for 6 cuts of its faces together."]}}